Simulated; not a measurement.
{"formula": "Dy3NiAlS7", "space_group": "P6_3", "property": "refractive index and optical absorption", "method": {"name": "r²SCAN by independent particles, moved to HSE06's gap, without excitons, local fields, phonons or spin–orbit coupling", "program": "our DFT code", "known_error": "We have no test on magnets or with 4f electrons held in the core, and in our tests on 54 other crystals with direct gaps over 1.2 eV, it missed the refractive index measured below the gap by 3% on average."}, "notes": ["In a magnet one shift for all transitions is crude, and those within an ion's own shell, which colour many such crystals, are missing. The 4f electrons of Dy are held in the core, so every transition from or to them is missing, and the real crystal can absorb light below these onsets.", "HSE06 can open a false gap in a magnetic chalcogenide, pnictide or intermetallic compound of V, Cr, Fe, Co or Ni that is really a metal, or make a real gap far too wide: in one of our tests three times the measured one.", "The onsets share the error of HSE06's gap. In our tests on 44 magnetic insulators of 3d metals, HSE06 missed the measured gap, mostly an edge of absorption, by 0.7 eV on average, and was usually too wide.", "Coordinates of k are in the reciprocal axes of the conventional cell.", "The remaining notes are on the crystal's structure and ground state.", "Dy is calculated as trivalent, with its 4f electrons held in the core, so their moment and levels are left out. Its PAW file is pslibrary's, regenerated with an added f projector that was set by agreement with VASP.", "r²SCAN can choose the wrong magnetic order, or give one to a crystal that really has none."], "caution": "The crystal's structure or ground state is in some doubt; see the notes after the results.", "values": {"refractive_index_at_long_wavelengths": 2.46, "electronic_permittivity": 6.06, "refractive_index_at_589_nm": 2.59, "refractive_index_at_589_nm_by_polarisation": {"across c": 2.57, "along c": 2.62}, "birefringence_at_long_wavelengths": 0.031, "birefringence_at_589_nm": 0.058, "abbe_number": 14, "onset_of_direct_absorption_at_1_per_μm_eV": 2.99, "onset_above_band_gap_eV": 0.11, "onset_of_direct_absorption_at_10_per_μm_eV": 3.1, "direct_absorption_at_589_nm_per_μm": 0, "efficiency_of_an_ideal_solar_cell_0.5_μm_thick_by_direct_absorption_percent": 4.4}, "structure": {"cell": {"a": 9.545, "c": 6.142}, "sites": [["Dy", "6c", 0.156, 0.3768, 0], ["Ni", "2a", 0, 0, 0.3336], ["Al", "2b", "1/3", "2/3", 0.4254], ["S", "2b", "1/3", "2/3", 0.788], ["S", "6c", 0.0897, 0.5679, 0.2713], ["S", "6c", 0.101, 0.2322, 0.594]], "relaxed_in": "r²SCAN", "starting_structure": "a calculated one from the Materials Project"}, "ground_state": {"method": "r²SCAN", "program": "our DFT code", "energy_above_hull_meV_per_atom": 1, "magnetic_order_without_4f_moments": "antiferromagnetic"}, "notes_on_the_results": {"notes": ["Every transition is moved up by 1.31 eV, which makes the least direct gap 2.99 eV, as in HSE06. The band gap in HSE06 is 2.89 eV, and without phonons nothing is absorbed between the two.", "The transition across r²SCAN's least direct gap, at a point near k = (0.2, 0.07, 0.29), is weak: its Kane energy 2|p|²/m is 0.05 eV, as a mean over polarisations (0.02 across c and 0.10 along c). The first transition at that point whose mean Kane energy is 1 eV or more lies 2.63 eV higher.", "Up to 10 eV, the mean ε₂, smoothed, has peaks of 1.7 at 3.2 eV and 9.8 at 7.3 eV.", "Sunlight (AM1.5G) offers 2.5 mA/cm² above the band gap of 2.89 eV, of which a film 500 nm thick on a mirror, with no reflection at its front, absorbs 1.9 by direct transitions. With only the radiative loss of a perfect absorber with that gap, a film's efficiency would be 4.4%.", "The remaining notes are on the crystal's structure and ground state.", "Without a U, the gap in r²SCAN of a compound with moments on an open d shell can be several times too narrow."]}, "run_times": {"this_property": ["Our DFT code, HSE06 single point with band energies (24 atoms, 36 k-points, bands at 4 k-points, spin-polarised): 17 min on 16 vCPUs (AMD EPYC).", "Our DFT code, r²SCAN single point with independent-particle optics, 2 runs (24 atoms, 96 k-points, spin-polarised): 99 s (1 k-point for the optics, 79 empty bands) and 26 min (133 empty bands) on 16 vCPUs (AMD EPYC).", "Together these used 12 vCPU-hours."]}}